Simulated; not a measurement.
{"formula": "LiCe2HO3", "space_group": "Immm", "property": "band gap", "method": {"name": "HSE06, without phonons or spin–orbit coupling", "program": "dft", "known_error": "We have no test on such magnets, and in our tests on 44 magnetic insulators of 3d metals HSE06 missed the measured gap by 0.7 eV on average."}, "notes": ["The remaining notes are on the crystal's structure and ground state.", "r²SCAN leaves the 4f electron of trivalent Ce at the Fermi level, which can make an insulator a metal. A partly filled 4f shell has several states in r²SCAN, and a calculation can end in one that is up to 0.1 eV per atom above the lowest.", "r²SCAN can choose the wrong magnetic order, or give one to a crystal that really has none."], "caution": "The crystal's structure or ground state is in some doubt; see the notes after the results.", "structure": {"cell": {"a": 3.505, "b": 3.734, "c": 12.737}, "sites": [["Li", "2a", 0, 0, 0], ["Ce", "4i", 0, 0, 0.363], ["O", "2d", 0.5, 0, 0.5], ["O", "4i", 0, 0, 0.1771], ["H", "2b", 0, 0.5, 0.5]], "relaxed_in": "r²SCAN", "starting_structure": "a calculated one from the Materials Project"}, "values": {"band_gap_eV": 1.86, "gap_type": null, "least_direct_gap_eV": null}, "ground_state": {"method": "r²SCAN", "program": "dft", "energy_above_hull_meV_per_atom": 1, "band_gap_eV": 0.08, "magnetic_order": "ferromagnetic", "kind_of_order_is_decided_in_this_method": false}, "notes_on_the_results": {"notes": ["Whether the gap is direct is left open, since the calculated cell, of 14 atoms, is nearly 2 copies of a smaller one, whose bands it folds together.", "The remaining notes are on the crystal's structure and ground state.", "The magnetic order is undecided, since the lowest states are too close to rank with confidence.", "A distortion to a lower symmetry shifts atoms by up to 0.06 Å, which is averaged out in the structure that is given."]}, "run_times": {"this_property": ["HSE06 single point with band energies (14 atoms, 48 k-points, bands at 6 k-points, spin-polarised): 22 min on 16 vCPUs (AMD EPYC)."]}}